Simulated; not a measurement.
{"formula": "MoO(PO4)", "space_group": "Cc", "property": "altermagnetism and spin splitting", "method": {"name": "r²SCAN+U (U = 2.7 eV on Mo)", "program": "dft", "known_error": "Its classing of a given order agreed with a second analysis for all 137 antiferromagnets in our tests, so it is as sure as the calculated order and structure."}, "notes": ["The remaining notes are on the crystal's structure and ground state.", "The gap in r²SCAN+U may be too narrow, but a U on Mo or W can also open a gap in a crystal that is really a metal.", "r²SCAN+U can choose the wrong magnetic order, or give one to a crystal that really has none.", "A U can give moments to a compound with one d electron that really has none, as it does the metal SrVO₃, and VO₂, whose ions really pair."], "caution": "The crystal's structure or ground state is in some doubt; see the notes after the results.", "values": {"is_altermagnet": false, "largest_spin_moment_within_a_sphere_μB": 0.43, "best_other_order_less_best_altermagnet_meV_per_magnetic_atom": -4.5}, "structure": {"cell": {"a": 7.456, "b": 7.125, "c": 7.38, "beta": 117.78}, "sites": [["Mo", "4a", 0, 0.2311, 0], ["P", "4a", 0.2071, 0.3667, 0.7092], ["O", "4a", 0.0513, 0.4933, 0.5417], ["O", "4a", 0.1019, 0.2342, 0.7935], ["O", "4a", 0.2131, 0.1681, 0.212], ["O", "4a", 0.3104, 0.2391, 0.6181], ["O", "4a", 0.3667, 0.4866, 0.8818]], "relaxed_in": "r²SCAN+U (U = 2.7 eV on Mo)", "starting_structure": "a calculated one from the Materials Project"}, "ground_state": {"method": "r²SCAN+U", "program": "dft", "energy_above_hull_meV_per_atom": 6, "magnetic_order": "antiferromagnetic"}, "notes_on_the_results": {"notes": ["In the calculated order, spins are parallel out to 3.84 Å, and opposed in all of the Mo–Mo pairs at 4.95 Å and in all at 5.16 Å. The real crystal's pattern can be another.", "It isn't an altermagnet, since a translation takes one spin's atoms to the other's, which makes the two spins' bands the same at every k-point. Of the orders that were searched, the best altermagnet lies 4.5 meV per Mo higher. That compares the best order of each sort on the structure and k-points of the search's rougher runs, and so leaves out what each gains by relaxing.", "The remaining notes are on the crystal's structure and ground state.", "The crystal lies 6 meV per atom above another structure of this formula, one from the Materials Project in space group P4/n."]}}